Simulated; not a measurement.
{"formula": "Ti3P", "space_group": "P4_2/n", "property": "electric field gradients and quadrupole couplings", "method": {"name": "r²SCAN", "program": "dft", "known_error": "In our tests on 74 crystals, none a known magnet or with a U, 83 quadrupole couplings lay typically 10% from the measured ones, but small ones can be far off, and in four salts with nearly degenerate d orbitals Fe's Mössbauer splittings were mostly 1.6 to 3 times too large."}, "notes": ["The gradients are for atoms at rest. Vzz is the tensor's principal value of largest size. A coupling is the size of eQVzz/h, for the isotope's tabulated quadrupole moment Q (Stone, IAEA, INDC(NDS)-0833, 2021). A site's number counts its element's sites in the structure's order.", "The gradients are those of the magnetic state, whose order, uneven filling of the orbitals or slight distortion can give a site a gradient or an asymmetry that the structure's symmetry forbids. Where it makes a site's atoms differ, the largest is given. An NQR line leaves out the hyperfine field of that order, which would split it."], "caution": "Some of these results are doubtful; see the notes after them.", "values": {"sites": {"Ti1": {"Vzz_1e21_V_per_m2": 2.07, "asymmetry": 0.86, "Vzz_axis": "at 52° to its shortest bond (to P)", "isotope": "49Ti", "quadrupole_coupling_size_MHz": 12.4, "highest_NQR_line_MHz": 2.44}, "Ti2": {"Vzz_1e21_V_per_m2": -4.57, "asymmetry": 0.16, "Vzz_axis": "at 63° to its shortest bond (to P)", "isotope": "49Ti", "quadrupole_coupling_size_MHz": 27.3, "highest_NQR_line_MHz": 5.83}, "Ti3": {"Vzz_1e21_V_per_m2": 3.11, "asymmetry": 0.4, "Vzz_axis": "at 87° to its shortest bond (to P)", "isotope": "49Ti", "quadrupole_coupling_size_MHz": 18.6, "highest_NQR_line_MHz": 3.92}, "P": {"Vzz_1e21_V_per_m2": -0.97, "asymmetry": 0.71}}}, "structure": {"origin_choice": 2, "cell": {"a": 9.935, "c": 4.981}, "sites": [["Ti", "8g", 0.0338, 0.5695, 0.2393], ["Ti", "8g", 0.1103, 0.2211, 0.0317], ["Ti", "8g", 0.1425, 0.6665, 0.7141], ["P", "8g", 0.0437, 0.2082, 0.5367]], "relaxed_in": "r²SCAN", "starting_structure": "a calculated one from the Materials Project"}, "ground_state": {"method": "r²SCAN", "program": "dft", "energy_above_hull_meV_per_atom": 0, "magnetic_order": "antiferromagnetic"}, "notes_on_the_results": {"notes": ["At P, a coarser mesh of k-points may change the gradient by up to a quarter, or by 0.04 × 10²¹ V/m² where it is small.", "Where the asymmetry is near 1, Vzz's sign and axis say little.", "The remaining notes are on the crystal's structure and ground state.", "Only some starts reach its moments, and DFT often gives such a metal moments that the real one lacks, so this one's may not be real."]}, "run_times": {"this_property": ["r²SCAN single point with electric field gradients, 2 runs (32 atoms, spin-polarised): 2.4 min (108 k-points) and 5.3 min (216 k-points) on 16 vCPUs (AMD EPYC)."]}}